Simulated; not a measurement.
{"material": "AlN with Mg on 8.33% of the cation sites and Zr on 8.33% of the cation sites, as a (0001) film at -3% biaxial strain", "wanted": "its permittivity, stiffness and piezoelectric constants", "series": ["AlN with 4 Mg on cation sites and 4 X on cation sites, in a cell of 48 formula units, as a film at -3% strain: the element X changes", "AlN with 4 Mg on cation sites and 4 Zr on cation sites, in a cell of 48 formula units, as a film: the strain changes", "AlN with 4 X on cation sites and 4 Zr on cation sites, in a cell of 48 formula units, as a film at -3% strain: the element X changes", "AlN with n Mg on cation sites and n Zr on cation sites, in a cell of 48 formula units, as a film at -3% strain: the number n changes"], "method": "Plane-wave PAW DFT in our DFT code, at 0 K, in a neutral periodic cell of 48 formula units, Al40Mg4Zr4N48, with a smooth cutoff centred at 570 eV (510 in HSE06). Structures were searched with the learned potential PET-MAD, and relaxed on the forces of r²SCAN+rVV10. The cations are in one fixed quasi-random arrangement. The film is a bulk cell with no surfaces, whose plane is held at this strain from the same composition's stress-free wurtzite phase (positive is tensile). Its height is free. Values in r²SCAN, PBEsol and LDA are each relaxed again in that functional, on its own lattice. Gaps are between the last filled and the first empty level on four k-points that include Γ, after a search for lower electronic states, and HSE06's are on the r²SCAN+rVV10 structures. Optical permittivities and Born charges are by perturbation theory, on k-points that our DFT code refines. The ions' harmonic response, the stiffness and the Berry phases are by finite differences on the k-point (¼, ¼, ¼).", "definitions": "Permittivities are relative and at fixed strain, stiffnesses are at fixed field, and piezoelectric constants are the proper ones. All are those of one domain, with no part from moving walls, hopping defects or a change of phase. Axis 3 is c, from a cation to the anion that it bonds along c, and the tensors are averaged about it. d33f = e33/C33 and e31f = e31 − e33·C13/C33 are a clamped film's, kt² = e33²/(e33² + ε₀·ε33·C33), and the sound speed is the longitudinal one at open circuit. Stiffnesses are the slopes of the stress in the strained state, and C13 is that of σ3. The effective polar frequency is that at which one vibration with all the Born charges' strength would give the ions' part of the permittivity. The shifts are means along axis 3, for a field or a strain along it, and linearity is tested only there. Coordinations are Hoppe's effective ones.", "known_errors": ["Mean errors of r²SCAN+rVV10 against measurements at room temperature, with marks that were set beforehand: undoped wurtzites' stiffness, 5% on 15 values (mark 10%); undoped wurtzites' piezoelectric constants, 17% on 6 values (mark 20%); undoped wurtzites' static permittivity, 8% on 5 values (mark 15%); AlScN's stiffness, 5% on 14 values (mark 10%) and 8% on 6 changes with doping (mark 50%); AlScN's piezoelectric constants e, 10% on 11 values (mark 20%) and 22% on 2 changes with doping (mark 50%); AlScN's piezoelectric constants d, 13% on 7 values (mark 30%); d33 in wurtzite alloys other than AlScN, 57% on 4 values (mark 30%), which misses; their gain in d33, 37% on 6 changes with doping (mark 50%); AlN alloys' coupling, 36% on 7 values (mark 30%) and 65% on 2 changes with doping (mark 50%), which misses; AlN alloys' sound speed, 6% on 5 values (mark 7%) and 20% on 3 changes with doping (mark 50%); AlN alloys' static permittivity, 19% on 8 values (mark 20%); wurtzites' optical permittivity, 12% on 11 values (mark 10%) and 37% on 5 changes with doping (mark 50%), which misses.", "For AlN and its alloys alone, the sizes were off by these amounts: static permittivity −35 to +15% (9 values); constants e −13 to +24% (14 values); constants d −22 to +28% (9 values); coupling −4 to +94% (7 values); stiffness −16 to +14% (19 values); optical permittivity −6 to −3% (3 values).", "Most alloys' measured values are films' or resonators', and laboratories differ by up to about half, so that error may not all be the method's. Strained films, GaN's piezoelectric constants and hosts other than AlN, GaN and ZnO weren't checked against measurements.", "Against denser k-meshes, in three alloys, the semilocal permittivities, stiffnesses and e33 moved by 0.2% at most, and the shears' e by under 2%.", "In 8 polar cells VASP, along our DFT code's patterns of shifts, differed on average by 12.6% in the ions' part of ε33, 1.2% in e33 and 0.3% in C33.", "In 12 nitride alloys, the standard deviation between two or three quasi-random arrangements was 0 to 8% in e33, 1 to 12% in d33f and 0 to 5% in ε33."], "phases": {"wurtzite": {"static_permittivity_33": {"r²SCAN+rVV10": 10.3, "r²SCAN": 10.35, "PBEsol": 11.03, "LDA": 10.77}, "static_permittivity_11": {"r²SCAN+rVV10": 8.32, "r²SCAN": 8.32, "PBEsol": 8.88, "LDA": 8.71}, "optical_permittivity_33": {"r²SCAN+rVV10": 4.82, "r²SCAN": 4.8, "PBEsol": 5.28, "LDA": 5.2}, "optical_permittivity_11": {"r²SCAN+rVV10": 4.55, "r²SCAN": 4.53, "PBEsol": 4.96, "LDA": 4.89}, "e33_C_per_m2": {"r²SCAN+rVV10": 1.29, "r²SCAN": 1.25, "PBEsol": 1.36, "LDA": 1.43}, "e31_C_per_m2": {"r²SCAN+rVV10": -0.82, "r²SCAN": -0.81, "PBEsol": -0.84, "LDA": -0.87}, "e15_C_per_m2": {"r²SCAN+rVV10": -0.58, "r²SCAN": -0.56, "PBEsol": -0.59, "LDA": -0.62}, "d33f_pm_per_V": {"r²SCAN+rVV10": 3.36, "r²SCAN": 3.25, "PBEsol": 3.81, "LDA": 3.84}, "e31f_C_per_m2": {"r²SCAN+rVV10": -1.23, "r²SCAN": -1.2, "PBEsol": -1.3, "LDA": -1.36}, "thickness_coupling_kt2_percent": {"r²SCAN+rVV10": 4.6, "r²SCAN": 4.2, "PBEsol": 5.0, "LDA": 5.5}, "C33_GPa": {"r²SCAN+rVV10": 385, "r²SCAN": 384, "PBEsol": 357, "LDA": 373}, "C11_GPa": {"r²SCAN+rVV10": 397, "r²SCAN": 397, "PBEsol": 368, "LDA": 385}, "C12_GPa": {"r²SCAN+rVV10": 179, "r²SCAN": 177, "PBEsol": 172, "LDA": 181}, "C13_GPa": {"r²SCAN+rVV10": 122, "r²SCAN": 120, "PBEsol": 121, "LDA": 128}, "C44_GPa": {"r²SCAN+rVV10": 89, "r²SCAN": 90, "PBEsol": 80, "LDA": 83}, "sound_speed_along_c_km_per_s": {"r²SCAN+rVV10": 10.52, "r²SCAN": 10.5, "PBEsol": 10.18, "LDA": 10.32}, "gap_eV": {"r²SCAN+rVV10": 2.98, "r²SCAN": 3.0, "PBEsol": 2.57, "LDA": 2.57, "HSE06": 3.77}, "lattice_constants_A": {"r²SCAN+rVV10": [3.079, 5.111], "r²SCAN": [3.083, 5.117], "PBEsol": [3.087, 5.122], "LDA": [3.063, 5.08]}, "what_explains_them_in_r²SCAN+rVV10": {"c_over_a": 1.66, "mean_u": 0.3762, "least_and_most_buckling_of_a_column_A": [0.42, 0.7], "volume_per_cation_site_A3": 20.98, "density_g_per_cm3": 3.65, "by_element": {"Al": {"coordination": 4.0, "bond_A": 1.87, "bader_charge_e": 2.5, "born_charge_11_33_e": [2.55, 2.7], "shift_against_N_pm_per_MV_per_cm": 0.2, "shift_against_N_pm_per_percent_of_strain": 0.71}, "Mg": {"coordination": 4.0, "bond_A": 2.019, "bader_charge_e": 1.69, "born_charge_11_33_e": [1.84, 2.04], "shift_against_N_pm_per_MV_per_cm": 0.22, "shift_against_N_pm_per_percent_of_strain": 1.14}, "Zr": {"coordination": 4.0, "bond_A": 2.032, "bader_charge_e": 2.27, "born_charge_11_33_e": [3.89, 4.12], "shift_against_N_pm_per_MV_per_cm": 0.38, "shift_against_N_pm_per_percent_of_strain": 2.18}, "N": {"coordination": 3.9, "bond_A": 1.888, "bader_charge_e": -2.41, "born_charge_11_33_e": [-2.61, -2.76]}}, "mean_stress_in_the_plane_GPa": -13.7, "effective_polar_frequency_11_33_per_cm": [670, 588], "ions'_part_of_the_permittivity_33": {"linear": 5.48, "between fields of ±1 MV/cm": 5.47}, "with_the_ions_clamped": {"e33_C_per_m2": -0.62, "C33_GPa": 486}, "ions'_part_of_e33_C_per_m2": {"linear": 1.91, "between strains of ±0.5%": 1.91}}}}, "changes": {"from": "AlN with Mg on 8.33% of the cation sites and Zr on 8.33% of the cation sites, as a (0001) film at 0% biaxial strain", "the wurtzite phase's static permittivity along c": {"r²SCAN+rVV10": -0.84, "r²SCAN": -0.82, "PBEsol": -0.95, "LDA": -0.91, "methods_agree_on_the_sign": "yes"}, "the wurtzite phase's e33, in C/m²": {"r²SCAN+rVV10": -0.63, "r²SCAN": -0.61, "PBEsol": -0.65, "LDA": -0.67, "methods_agree_on_the_sign": "yes"}, "the wurtzite phase's d33 with its plane clamped, in pm/V": {"r²SCAN+rVV10": -2.95, "r²SCAN": -2.86, "PBEsol": -3.46, "LDA": -3.44, "methods_agree_on_the_sign": "yes"}, "the wurtzite phase's thickness coupling kt², in %": {"r²SCAN+rVV10": -6.3, "r²SCAN": -6.1, "PBEsol": -7.1, "LDA": -7.4, "methods_agree_on_the_sign": "yes"}, "the wurtzite phase's C33, in GPa": {"r²SCAN+rVV10": 81, "r²SCAN": 80, "PBEsol": 80, "LDA": 85, "methods_agree_on_the_sign": "yes"}}, "r²SCAN+rVV10_structure_of_the_wurtzite_phase": {"cell_A": [[9.237, 0.0, 0.0], [0.0, 10.666, 0.0], [0.0, 0.0, 10.222]], "fractional_positions": {"Al": "0.9990 0.9999 0.9965; 0.1657 0.2466 0.9973; 0.0018 0.1614 0.2496; 0.1649 0.4077 0.2484; 0.9991 0.9984 0.5001; 0.1631 0.2444 0.5005; 0.9998 0.1651 0.7491; 0.1640 0.4120 0.7531; 0.0046 0.5024 0.9939; 0.1598 0.7557 0.9948; 0.0013 0.6730 0.2536; 0.1631 0.9261 0.2504; 0.9969 0.5009 0.5098; 0.1613 0.7583 0.5039; 0.0007 0.6683 0.7493; 0.1650 0.9192 0.7491; 0.3329 0.0003 0.9951; 0.5017 0.2478 0.9986; 0.3319 0.1680 0.2482; 0.5019 0.4030 0.2471; 0.5034 0.2427 0.4999; 0.3342 0.1638 0.7486; 0.3322 0.4923 0.0006; 0.5001 0.7554 0.9891; 0.5002 0.9302 0.2533; 0.5022 0.7584 0.5116; 0.4987 0.9196 0.7498; 0.8321 0.2464 0.9911; 0.6666 0.1592 0.2520; 0.6690 0.9975 0.5002; 0.8335 0.2446 0.5072; 0.6648 0.1650 0.7481; 0.8344 0.4159 0.7537; 0.6641 0.4998 0.9908; 0.8374 0.7532 0.9912; 0.8373 0.9233 0.2517; 0.6718 0.4977 0.5153; 0.8370 0.7522 0.5093; 0.6686 0.6690 0.7500; 0.8350 0.9180 0.7497", "Mg": "0.3328 0.0028 0.4998; 0.5016 0.4095 0.7562; 0.3305 0.6701 0.7603; 0.6671 0.0004 0.9976", "Zr": "0.3270 0.6707 0.2304; 0.3338 0.4948 0.4998; 0.8383 0.4124 0.2500; 0.6680 0.6768 0.2546", "N": "0.9991 0.0024 0.1838; 0.1619 0.2470 0.1843; 0.9967 0.1648 0.4359; 0.1472 0.4105 0.4321; 0.9988 0.0023 0.6850; 0.1649 0.2482 0.6868; 0.0002 0.1662 0.9350; 0.1656 0.4133 0.9393; 0.0150 0.5098 0.1824; 0.1491 0.7641 0.1814; 0.9984 0.6637 0.4386; 0.1550 0.9148 0.4305; 0.0007 0.4995 0.6932; 0.1556 0.7565 0.6851; 0.0010 0.6656 0.9349; 0.1650 0.9189 0.9370; 0.3311 0.0027 0.1868; 0.5038 0.2417 0.1867; 0.3319 0.1827 0.4297; 0.5212 0.4104 0.4323; 0.3306 0.9992 0.6974; 0.4994 0.2373 0.6801; 0.3329 0.1684 0.9382; 0.4986 0.4156 0.9536; 0.3337 0.4816 0.1942; 0.5021 0.7699 0.1758; 0.3339 0.6798 0.4374; 0.5110 0.9123 0.4335; 0.3227 0.4947 0.6912; 0.5086 0.7545 0.6909; 0.3292 0.6636 0.9715; 0.4898 0.9144 0.9318; 0.6703 0.9981 0.1979; 0.8338 0.2372 0.1810; 0.6715 0.1646 0.4375; 0.8344 0.4145 0.4514; 0.6695 0.9992 0.6865; 0.8343 0.2503 0.6906; 0.6658 0.1772 0.9300; 0.8364 0.4179 0.9446; 0.6571 0.4987 0.1808; 0.8456 0.7574 0.1814; 0.6682 0.6643 0.4550; 0.8349 0.9130 0.4382; 0.6766 0.5040 0.6945; 0.8354 0.7508 0.6911; 0.6679 0.6679 0.9407; 0.8443 0.9130 0.9314"}}, "run_times": ["one phase's search with PET-MAD, and its r²SCAN+rVV10 relaxations in our DFT code (96 atoms): 162 s on 4 vCPUs (AMD EPYC).", "one phase's search with PET-MAD, and its r²SCAN+rVV10 relaxations in our DFT code (96 atoms): 140 s on 8 vCPUs (AMD EPYC).", "one phase's r²SCAN+rVV10 relaxations in our DFT code as a clamped film, with starts and steps from PET-MAD (96 atoms): 112 s on 8 vCPUs (Intel Xeon).", "r²SCAN+rVV10 relaxations and responses to fields and strains, for 1 phase, in our DFT code (96 atoms): 517 s on 16 vCPUs (AMD EPYC).", "the phases relaxed again in r²SCAN, in our DFT code, with steps from PET-MAD (96 atoms): 67 s on 8 vCPUs (Intel Xeon).", "r²SCAN relaxations and responses to fields and strains, for 1 phase, in our DFT code (96 atoms): 496 s on 16 vCPUs (Intel Xeon).", "the phases relaxed again in PBEsol, in our DFT code, with steps from PET-MAD (96 atoms): 74 s on 8 vCPUs (Intel Xeon).", "PBEsol relaxations and responses to fields and strains, for 1 phase, in our DFT code (96 atoms): 556 s on 16 vCPUs (Intel Xeon).", "the phases relaxed again in LDA, in our DFT code, with steps from PET-MAD (96 atoms): 73 s on 8 vCPUs (Intel Xeon).", "LDA relaxations and responses to fields and strains, for 1 phase, in our DFT code (96 atoms): 283 s on 16 vCPUs (AMD EPYC).", "HSE06 single points in our DFT code, with a search for lower electronic states (96 atoms): 96 s on 16 vCPUs (AMD EPYC)."]}